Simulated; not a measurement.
{"formula": "Zr2InB2", "space_group": "Cmmm", "property": "optical response and colour of a metal", "method": {"name": "r²SCAN", "program": "dft", "known_error": "In our tests on 21 metals, its reflectance near 633 nm missed the measured one by 4 percentage points in the median, but by 19 to 28 in copper, TiN and AuAl₂, and in an earlier test by 38 in VN."}, "notes": ["The spectrum is that of independent particles, without local fields or spin–orbit coupling. The free electrons' damping isn't calculated, but taken as 0.1 eV. The transitions between bands are smeared by 0.1 eV, and their lifetimes, which would smooth peaks and dips, are left out.", "A reflectance is a flat surface's at normal incidence, and the colour is that of its mirror reflection in daylight. They and ε are means over polarisations. The film is free-standing and has that mean ε, and the sunlight is AM1.5G. The sphere is far smaller than the wavelength, and a value for a range is a mean over photon energy.", "The lowest plasmon is taken as the first energy at which ε₁ rises through zero with an ε₂ under 2, or under 5 if that zero is sharp. The strongest peak of energy loss can lie far higher. Over 8 eV ε₁ often grazes zero, so the plasmon can be many eV wide, and another zero could have counted. Its energy hasn't been tested against measurement."], "structure": {"cell": {"a": 3.137, "b": 14.398, "c": 3.403}, "sites": [["Zr", "4i", 0, 0.1522, 0], ["In", "2c", 0.5, 0, 0.5], ["B", "4j", 0, 0.2734, 0.5]], "relaxed_in": "r²SCAN", "starting_structure": "a calculated one from the Open Quantum Materials Database"}, "values": {"unscreened_plasma_energy_of_free_electrons_eV": 4.24, "least_unscreened_plasma_energy_over_polarisations_eV": 3.79, "polarisation_of_plasmon_and_onset": "along c", "lowest_plasmon_eV": 17.26, "interband_onset_eV": null, "reflectance_percent": {"450 nm": 52, "550 nm": 53, "633 nm": 52, "650 nm": 52}, "permittivity_at_633_nm": {"ε1": 9.8, "ε2": 24}, "interband_ε2": {"0.5 eV": 17, "0.75 eV": 19, "1 eV": 20, "1.25 eV": 20, "1.5 eV": 20, "2 eV": 24, "3 eV": 17, "5 eV": 9.3}, "colour_CIELAB": {"L*": 78, "a*": -1, "b*": 1, "C*": 1}, "sunlight_absorbed_by_an_opaque_piece_percent": 47, "daylight_through_a_10_nm_film_percent": 19, "width_of_hyperbolic_range_eV": 0.0, "absorption_of_a_small_sphere_in_water_um2_per_um3": {"400 to 700 nm": 12, "700 to 1350 nm": 4.9}, "mean_interband_ε2_from_800_to_2500_nm": 20}, "ground_state": {"method": "r²SCAN", "program": "dft", "energy_above_hull_meV_per_atom": 72, "magnetic_order": "none"}, "notes_on_the_results": {"notes": ["The free electrons' plasma energy is 4.24 eV (4.2 along a, 3.8 along b and 4.7 along c). The plasmon is given for light polarised along c, where the crystal conducts best. That polarisation's ε₁ first rises through zero at 1.07 eV, but with an ε₂ of 21 that is too damped to count as a plasmon. The lowest zero that is sharp, or has little loss, is the plasmon at 17.26 eV.", "Up to 8 eV, the mean ε₂ of the transitions between bands has local peaks of 24 at 2.0 eV and 10 at 5.9 eV. For light polarised along c, the ε₂ of the transitions between bands is already over 1 at 0.3 eV, the lowest energy that is looked at, so no onset is given. A clear window, in which it stays under 1 just above the plasmon, is looked for only where the plasmon lies under 5 eV.", "The absorption of a small sphere of it in water has no strong, clear peak between 0.5 and 5 eV, but rises to 57 μm² per μm³ by 5 eV. The sphere's plasmon needs ε₁ near −3.5 and a small ε₂.", "From 2.58 eV to 4.25 eV, ε₁ is negative for one polarisation and positive for another, and that is the widest of several such stretches. But to count as hyperbolic it has to be larger in size than ε₂ in both, and no such range is 0.05 eV wide. Within that stretch it comes nearest at 3.16 eV, where ε is −3.0 + 17i along a, 0.27 + 17i along b and 2.4 + 13i along c."]}, "run_times": {"this_property": ["r²SCAN single point with independent-particle optics (5 atoms, 720 k-points, 360-point k-mesh for the optics, 56 bands, k·p interpolation between the k-points): 27 s on 4 vCPUs (AMD EPYC)."]}}